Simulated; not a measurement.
{"film": "amorphous Hf₂Si₂O₅N₂", "gas": "H₂O", "method": "Plane-wave PAW DFT in VASP 6.6.1, at Γ, in fixed periodic cells with one neutral molecule or atom of the gas. The learned potential PET-MAD-S 1.6, with D3, proposed the sites and paths, and chose the optimiser's steps. Any structure here was then relaxed on r²SCAN+rVV10's own forces, with a cutoff of 400 eV and VASP's standard PAW datasets for most non-metals. Those settings also gave the vibrations, and leave multiple bonds such as N₂'s about 1% too long. Energies are single points at those structures, with more accurate datasets and a cutoff of 600 eV, in r²SCAN+rVV10, rev-vdW-DF2, PBE0-D3(BJ) and r²SCAN. The last lacks long-range dispersion, and any of them may prefer another site or path than the first's. Spin is assumed to be absent. Energies have no zero-point or thermal term, unless they say so.", "cells": "The film is modelled by 6 periodic cells, with no surface, which were chosen from 12 for a low energy, a wide gap and few dangling bonds. First the learned potential PET-MAD-S 1.6 quenched them from the melt at a median of about 70 K/ps, with springs to keep hot anions from pairing. r²SCAN, in an earlier build of our DFT code, then aged each by keeping whichever of over 100 local disturbances lowered it, and r²SCAN+rVV10 relaxed it to zero stress. This case tried 5 of them, with their atoms relaxed again in VASP.", "check_against_measurements": "This case has no verdict of its own. r²SCAN+rVV10's medians, with zero-point energy, were compared with measurements by marks that were set beforehand. For He, Ne, H₂, O₂, Ar and N₂ in plain, melt-quenched amorphous SiO₂ they're 0.07 eV from silica glass's heats of solution on average, and five bind too strongly. That passes the mark of 0.1 eV, but is 64% of their mean size, so it shows little more than that they're small. SiO₂ of ordinary density that was built by bond switching does the same.", "known_errors": "These are in r²SCAN+rVV10, with percentages of the values' mean size. A case's cells scatter by 0.12 eV (33%) on average, as a standard deviation, so a median of five is itself rough. In cells of 22 films, nearly all of light elements, eight k-points, relaxing at the final settings, or single points in a second code (our DFT code) each moved the value by at most 0.006 eV (under 2%) on average, as did eight copies of the cell with one molecule, in the learned potential. A harder search from another seed found a site more than 0.05 eV lower in 1 of 30 cells, by 0.38 eV (57% of that one).", "film_alone": {"atoms_in_a_cell": {"Hf": 20, "N": 20, "O": 50, "Si": 20}, "density_g_per_cm3": 6.2, "median_gap_at_Γ_eV": {"r²SCAN+rVV10": 3.24, "rev-vdW-DF2": 2.83, "PBE0-D3(BJ)": 5.04, "r²SCAN": 3.29}}, "definitions": "A cell's energy of solution is that of moving one molecule or atom from the vacuum to the lowest site found in that cell, and is negative where it binds. The gas has to stay whole, with no new covalent bond, though it may bind to a metal's ion, and H₂O, NH₃, HF and H₂ to any cation. The potential relaxed it from dozens of starts in each cell, and r²SCAN+rVV10 from the lowest few of those. A real film also has rare sites that cells so small lack, which could hold the first of a gas more tightly. The gas's vibrations are harmonic, with the film held. One whose force constant is negative or under 0.05 eV/Å² is listed as soft, and is raised to that wherever it's used. The film's strain energy is that of its atoms as they stand, with the gas taken away, minus the relaxed film's. Two of the film's atoms count as bonded up to 0.33 Å beyond their covalent radii's sum, but not a metal to a metal, Si or Ge, nor two cations that only share an edge. A bond is listed as broken or made only if their distance also changes by more than 0.5 Å.", "cells_with_a_value": 5, "doubts": ["Some of these results are doubtful; see the notes after them."], "free_gas_in_r²SCAN+rVV10": {"bonds_Å": [0.964, 0.965], "wavenumbers_per_cm": [1610, 3790, 3910]}, "median_energy_of_solution_eV": {"r²SCAN+rVV10": -1.32, "rev-vdW-DF2": -1.09, "PBE0-D3(BJ)": -1.17, "r²SCAN": -1.07}, "methods_with_dispersion_agree": {"on_the_sign": true, "spread_eV": 0.23, "as_a_percent_of_r²SCAN+rVV10's": 17}, "r²SCAN+rVV10's_median_with_the_gas's_zero-point_energy_eV": -1.2, "by_cell": {"cell 1": {"energy_above_the_free_gas_eV": {"r²SCAN+rVV10": -0.9, "rev-vdW-DF2": -0.68, "PBE0-D3(BJ)": -0.83, "r²SCAN": -0.62}, "r²SCAN+rVV10": {"zero-point_energy_above_the_free_gas's_eV": 0.09, "gas's_wavenumbers_per_cm": [220, 400, 580, 680, 960, 1130, 1590, 1980, 3260], "gas's_bonds_Å": [0.988, 1.068], "nearest_contacts_Å": "H···O 1.29, H···N 1.79, O···Hf 2.13, H···O 2.22, H···Hf 2.47, H···Si 2.47", "gas's_Bader_charge": -0.03, "from_its_centre_to_the_untouched_film's_nearest_atom_Å": 2.15, "film's_largest_move_Å": "O 0.29", "film's_strain_energy_eV": 0.74, "film's_bonds_changed": "none", "gas's_atoms_from_its_centre_Å": "O 0.06 -0.03 0.00; H -0.81 -0.44 0.24; H -0.18 0.99 -0.20", "film's_atoms_within_4_Å_of_that_centre": "Hf 1.50 -0.95 -1.29; O -0.69 2.14 -0.48; O 2.36 0.69 -0.56; N -2.13 -1.60 -0.08; O 1.35 -2.32 0.20; O -0.53 -1.76 2.00; O -0.39 -2.25 -1.77; Si -1.90 -1.40 -1.76; Hf -0.61 -2.90 0.34; N -1.81 0.19 -2.41; O 0.78 -0.13 -3.06; N 2.09 0.28 2.51; Hf 1.66 -1.75 2.22; Si -1.25 3.18 0.63; O -3.41 0.70 -0.05; Si -3.39 -0.77 0.69; O -0.42 0.75 3.49; Si -0.66 0.51 -3.61; Hf -2.28 2.32 -1.93; O -1.30 2.87 2.21; O -3.07 -0.43 2.33; Si 1.14 1.19 3.51; Hf 3.63 0.72 1.26; Hf 2.71 2.63 -1.09; O 2.32 3.10 0.83; O 3.59 -1.26 1.15"}}, "cell 2": {"energy_above_the_free_gas_eV": {"r²SCAN+rVV10": -1.84, "rev-vdW-DF2": -1.63, "PBE0-D3(BJ)": -1.67, "r²SCAN": -1.55}, "r²SCAN+rVV10": {"zero-point_energy_above_the_free_gas's_eV": 0.11, "gas's_wavenumbers_per_cm": [180, 280, 380, 680, 830, 1100, 1590, 2570, 3450], "gas's_bonds_Å": [0.986, 1.033], "nearest_contacts_Å": "H···O 1.61, H···O 1.91, O···O 2.44, O···Hf 2.46, H···O 2.46, O···Hf 2.48", "gas's_Bader_charge": -0.02, "from_its_centre_to_the_untouched_film's_nearest_atom_Å": 2.22, "film's_largest_move_Å": "O 0.62", "film's_strain_energy_eV": 0.78, "film's_bonds_changed": {"broken": {"Hf–O": 1}, "made": {"Hf–O": 1}}, "gas's_atoms_from_its_centre_Å": "O 0.05 -0.05 -0.01; H -0.11 0.70 0.68; H -0.73 0.05 -0.60", "film's_atoms_within_4_Å_of_that_centre": "O 2.20 -0.50 1.08; Hf 2.23 0.51 -0.99; Hf 0.87 -1.99 1.31; O -0.53 1.86 1.72; O -2.17 1.12 -1.25; O -0.08 2.71 -0.75; O 2.06 2.17 0.40; O -0.06 -2.67 -1.65; O 2.61 -1.35 -1.52; N -1.18 -0.40 -3.08; Si -1.47 2.59 -1.51; N -0.88 -3.12 1.02; O -0.18 -1.64 3.03; N -2.59 -1.72 -1.59; Si -2.69 -0.10 -2.24; Si -1.25 -2.08 -2.60; O 1.44 0.42 -3.22; Si -1.77 1.70 2.75; Hf 0.56 3.50 1.09; O 1.65 -3.42 -0.09; O -3.07 1.24 1.95; Hf -2.81 -2.65 0.18; O 1.17 0.51 3.71"}}, "cell 3": {"energy_above_the_free_gas_eV": {"r²SCAN+rVV10": -0.89, "rev-vdW-DF2": -0.77, "PBE0-D3(BJ)": -0.81, "r²SCAN": -0.64}, "r²SCAN+rVV10": {"zero-point_energy_above_the_free_gas's_eV": 0.13, "gas's_wavenumbers_per_cm": [240, 320, 370, 660, 750, 850, 1620, 3320, 3360], "gas's_bonds_Å": [0.988, 0.99], "nearest_contacts_Å": "H···O 1.76, H···O 1.78, O···Si 1.97, O···O 2.48, H···Si 2.48, O···O 2.57", "gas's_Bader_charge": -0.03, "from_its_centre_to_the_untouched_film's_nearest_atom_Å": 2.17, "film's_largest_move_Å": "O 0.33", "film's_strain_energy_eV": 0.79, "film's_bonds_changed": "none", "gas's_atoms_from_its_centre_Å": "O 0.03 -0.05 -0.03; H -0.72 0.52 -0.34; H 0.29 0.24 0.88", "film's_atoms_within_4_Å_of_that_centre": "Si 1.31 -0.44 -1.48; O -0.02 -0.73 -2.42; O 2.03 1.02 -1.25; O -1.75 1.04 -1.67; N 1.99 -1.69 -0.50; O 0.05 0.48 2.63; Si -1.63 -0.36 -2.48; O 1.37 2.79 0.49; O -2.51 -1.40 -1.63; O -1.96 -1.51 2.29; Si -0.91 -0.73 3.22; O 2.82 -0.71 2.02; Si 2.45 2.48 -0.72; Si 2.96 -1.84 0.92; Hf 0.77 -3.60 -0.02; O -1.30 -3.45 0.13; O 2.34 -0.90 -2.80"}}, "cell 4": {"energy_above_the_free_gas_eV": {"r²SCAN+rVV10": -1.35, "rev-vdW-DF2": -1.09, "PBE0-D3(BJ)": -1.25, "r²SCAN": -1.1}, "r²SCAN+rVV10": {"zero-point_energy_above_the_free_gas's_eV": 0.11, "gas's_wavenumbers_per_cm": [180, 320, 550, 680, 820, 1000, 1590, 2850, 3030], "gas's_bonds_Å": [1.002, 1.007], "nearest_contacts_Å": "H···O 1.48, H···O 1.64, O···Hf 2.08, H···Si 2.39, H···O 2.48, H···Hf 2.65", "gas's_Bader_charge": 0.0, "from_its_centre_to_the_untouched_film's_nearest_atom_Å": 2.21, "film's_largest_move_Å": "O 0.48", "film's_strain_energy_eV": 0.54, "film's_bonds_changed": "none", "gas's_atoms_from_its_centre_Å": "O 0.05 -0.03 0.02; H -0.81 -0.06 0.53; H -0.04 0.52 -0.81", "film's_atoms_within_4_Å_of_that_centre": "Hf 2.07 -0.37 0.41; O -2.21 -0.04 1.04; O 0.36 1.33 -2.18; O 2.16 1.55 -0.30; O -0.60 -2.66 -0.74; O -1.90 -0.84 -2.16; Si 1.37 2.36 -1.44; N 1.59 -2.48 0.95; O 2.54 -1.03 -1.48; Hf -3.16 -0.01 -0.69; O 2.26 0.38 2.29; O -2.41 1.55 -1.52; Si -1.06 -2.26 -2.25; Si 0.67 -3.49 -0.08; Hf -1.38 1.13 -3.19; N 0.27 -2.01 -3.27; N 0.25 3.74 -1.13; Hf -2.62 -0.77 2.81"}}, "cell 5": {"energy_above_the_free_gas_eV": {"r²SCAN+rVV10": -1.32, "rev-vdW-DF2": -1.12, "PBE0-D3(BJ)": -1.17, "r²SCAN": -1.07}, "r²SCAN+rVV10": {"zero-point_energy_above_the_free_gas's_eV": 0.12, "gas's_wavenumbers_per_cm": [150, 230, 350, 420, 590, 640, 1580, 3560, 3690], "gas's_bonds_Å": [0.975, 0.978], "nearest_contacts_Å": "H···O 1.98, O···Hf 2.26, H···O 2.37, H···O 2.49, H···N 2.53, H···Si 2.64", "gas's_Bader_charge": 0.03, "from_its_centre_to_the_untouched_film's_nearest_atom_Å": 2.45, "film's_largest_move_Å": "O 0.31", "film's_strain_energy_eV": 0.36, "film's_bonds_changed": "none", "gas's_atoms_from_its_centre_Å": "O -0.04 0.05 -0.01; H -0.15 -0.56 0.74; H 0.76 -0.20 -0.52", "film's_atoms_within_4_Å_of_that_centre": "Hf -0.88 2.13 0.22; N -2.25 0.77 1.22; O 0.98 2.52 -0.47; O 1.52 -1.64 -1.64; O 0.03 0.04 -2.88; O 1.41 -0.81 2.51; Si 0.32 -1.55 -2.74; N 3.23 0.86 0.11; O -0.79 -3.25 0.41; Si 2.55 2.42 -0.14; Hf 3.10 -0.78 1.55; O -1.01 -2.46 -2.38; N -3.30 -1.27 -0.57; Si -3.48 -0.34 0.82; N -0.75 3.02 2.08; O -1.74 1.90 -2.79; Hf -2.21 -3.01 -0.88; Si -1.22 0.68 -3.68; Si -2.46 1.69 2.64"}}}, "notes_on_the_results": {"doubts": ["The gas broke up or bonded to the film in 189 of the learned potential's 1070 relaxations to a site. Those runs are left out. Many starts force it into tight places, so that share isn't a likelihood. Such a reaction could hold it more tightly, or carry it through in another form."]}, "run_times": ["r²SCAN+rVV10 relaxation and vibrations of the free gas, in VASP (3 atoms): 507 s on 16 vCPUs (Intel Xeon).", "single points in r²SCAN+rVV10, then rev-vdW-DF2, then r²SCAN, then PBE0-D3(BJ), in VASP, 15 runs (3 to 113 atoms): 158 to 3,243 s each on 16 vCPUs (AMD EPYC, Intel Xeon).", "r²SCAN+rVV10 relaxation of the film alone, in VASP, 11 runs (110 atoms): 228 to 1,815 s each on 16 vCPUs (AMD EPYC, Intel Xeon).", "the search for sites and paths with the learned potential PET-MAD-S 1.6, 5 runs (113 atoms): 3,109 to 10,679 s each on 16 vCPUs (AMD EPYC, Intel Xeon).", "r²SCAN+rVV10 relaxation of the gas at a site, in VASP, 15 runs (113 atoms): 219 to 816 s each on 16 vCPUs (AMD EPYC, Intel Xeon).", "r²SCAN+rVV10 search for the saddle at a top, in VASP, 37 runs (113 atoms): 341 to 3,061 s each on 16 vCPUs (AMD EPYC, Intel Xeon).", "r²SCAN+rVV10 relaxations from both sides of the highest top, in VASP, 4 runs (113 atoms): 1,187 to 1,992 s each on 16 vCPUs (AMD EPYC, Intel Xeon).", "single points in r²SCAN+rVV10, in VASP, 9 runs (110 atoms): 321 to 1,355 s each on 16 vCPUs (AMD EPYC, Intel Xeon).", "r²SCAN+rVV10 vibrations of the gas in the held film, in VASP, 9 runs (113 atoms): 1,190 to 3,787 s each on 16 vCPUs (AMD EPYC, Intel Xeon)."]}